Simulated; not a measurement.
{"property": "XPS core-level shifts at a defect", "host": "crystalline InGaZnO₄, with Ga and Zn ordered in rows", "formula": "InGaZnO4", "space_group": "P2/m", "defect": "P on a site of O", "symbol": "P_O(+1)", "charge": 1, "series": ["Core-level shifts of P in crystalline InGaZnO₄, with Ga and Zn ordered in rows", "Core-level shifts of the host's atoms around a guest on a site of O in crystalline InGaZnO₄, with Ga and Zn ordered in rows"], "method": "Every value is calculated by DFT, and not measured, in the plane-wave PAW program VASP 6.6.1. The cell has 168 sites, on a lattice from r²SCAN in our DFT code, with one mean-value k-point, a cutoff of 410 eV, a finer grid for the density than usual and the PAW files Ga_d_GW, In_d, O, P_GW and Zn. The start is the lowest state of this charge in an earlier search of many sites, shapes and spins, in r²SCAN and HSE06. Its relaxation is in the meta-GGA r²SCAN, as a closed shell. That state's bonds, charges and core levels are used to choose at most three atoms, within 5.5 Å of the defect. On that structure, r²SCAN, the screened hybrid HSE06 and the GGA PBEsol give each one's binding energy as the difference of two total energies (ΔSCF), without and with a whole core hole. Its electron leaves the cell, the valence electrons relax, and the atoms and the other core electrons are held. The hole has no spin, and there is no spin–orbit coupling. Such an energy holds a constant of the PAW file, so only its shift is given, from a reference in the same supercell. Our own code aligns each cell with the perfect one by its far atoms' core levels, and takes out the potential of a charged defect's images, as Kumagai and Oba's point charges (Phys. Rev. B 89, 195205) in the crystal's calculated static permittivity. Bader charges are from critic2, with the smooth valence density summed in the whole density's basins, so they can differ from all-electron ones. The warm-ups start from neutral atoms' density, which in a charged cell draws a harmless warning from VASP's mixer (BRMIX).", "definitions": "A positive shift is to a higher binding energy. It's that between two peaks of one sample, with one Fermi level, in the limit of few defects. A defect that moves the Fermi level also moves all the peaks together, which isn't counted. A charged defect's own potential is counted, with no screening by free carriers or by a nearby defect of the other sign. The initial-state part is from the Kohn–Sham core level in the ground state, and the screening part is the rest, which is negative where the electrons screen the hole better than at the reference. The final state is the one that an SCF with a closed shell reached, and there are no satellites, widths or intensities. Few atoms lie beside a dilute defect, so a shift doesn't show that its peak could be seen. A small v is a vacancy.", "lab_check": "This method missed its lab check, whose mark was a mean miss of 25%. On 36 shifts of a host's atom with one or two known bonds changed, r²SCAN's mean miss was 0.63 eV, or 56% of the measured shifts' mean size (59% in HSE06 and 52% in PBEsol). Of the 34 that were measured at 0.3 eV or more, it gave 33 the right sign and 1 almost no shift, but it gave the smaller shift of Si–H in silicon the wrong sign. All are lines of O, C, Si, Ge or As, so no metal's line was checked, and none was measured at a lone defect in a bulk crystal. They are of the same bond at a surface, at an interface or in a film, where its strain, screening and charge differ. Our shift was too large in 13 of the 14 where our defect was charged (mostly O–H), and too small in 15 of the 22 where it was neutral. On 6 shifts between two forms of a guest, mostly in heavily doped or implanted samples, r²SCAN's mean miss was 2.55 eV (89%), with every sign right. Most of that miss is from two shifts in SiO₂ between forms of opposite charge, which it made about 2.5 times too large.", "known_error": "In our tests in r²SCAN, a cell about twice as large moved 35 shifts at 16 charged defects by a mean 0.02 eV (1.5% of their mean size) and at most 0.08, and 12 shifts at 6 neutral ones by a mean 0.04 eV (6%) and at most 0.15, at a deep defect in silicon. A cutoff of 600 eV with harder PAW files for the light elements moved 20 shifts by a mean 0.01 eV (0.7%). Like atoms' core levels in the perfect cells differ by up to 0.04 eV, and mostly by under 0.01, so a shift of under 0.1 eV means little. Searching 47 defects again, with three times the random moves, found a state that was over 0.1 eV lower at 5 of their 154 stable charges (3%), all in oxides.", "notes": ["In our tests on a few gas molecules, the frozen core of this PAW file for P made P 2p shifts about 8% larger than all-electron ΔSCF's in PySCF."], "lines": [{"line": "P 2p", "atom": "P1", "which": "the defect's own P", "neighbours_in_r²SCAN": "1 O at 1.71 Å, 1 Zn at 2.15 Å and 2 Ga at 2.28 Å", "Bader_charge_in_r²SCAN_e": 0.09, "against": "the line of P_O(-1) in the same crystal", "shift_eV": {"r²SCAN": 2.93, "HSE06": 2.96, "PBEsol": 2.66}, "agreement_between_methods": "The three methods agree on the sign. They span 0.30 eV, or 11% of their mean size.", "parts_in_r²SCAN_eV": {"initial_state": 2.56, "screening": 0.37}, "alignment_and_images_included_in_r²SCAN_eV": 0.53, "reference_sites_in_r²SCAN": [{"neighbours": "1 Zn at 2.17 Å and 3 In at 2.39 to 2.40 Å", "Bader_charge_e": -0.89}]}, {"line": "O 1s", "atom": "O2", "which": "the O whose bonds the defect changes most, or one of several such, which is on or near a site of its own, 1.7 Å from the nearest part of the defect", "neighbours_in_r²SCAN": "1 P at 1.71 Å and 1 In at 2.13 Å", "Bader_charge_in_r²SCAN_e": -1.4, "against": "the line of O on the same kind of site in the perfect crystal", "shift_eV": {"r²SCAN": 1.29, "HSE06": 1.3, "PBEsol": 1.18}, "shift_from_the_mean_line_of_all_its_sites_eV": {"r²SCAN": 1.06, "HSE06": 1.06, "PBEsol": 0.94}, "agreement_between_methods": "The three methods agree on the sign. They span 0.12 eV, or 10% of their mean size.", "parts_in_r²SCAN_eV": {"initial_state": 1.27, "screening": 0.02}, "alignment_and_images_included_in_r²SCAN_eV": 0.32, "reference_sites_in_r²SCAN": [{"share": 0.25, "neighbours": "2 Ga at 1.88 to 2.15 Å and 2 Zn at 1.97 to 1.98 Å", "Bader_charge_e": -1.3, "shift_from_the_mean_eV": 0.07}, {"share": 0.25, "neighbours": "2 Ga at 1.89 to 1.90 Å and 2 Zn at 1.99 to 2.34 Å", "Bader_charge_e": -1.3, "shift_from_the_mean_eV": 0.27}, {"is_this_atom's": true, "share": 0.25, "neighbours": "1 Zn at 1.98 Å and 3 In at 2.15 to 2.17 Å", "Bader_charge_e": -1.28, "shift_from_the_mean_eV": -0.24}, {"share": 0.25, "neighbours": "1 Ga at 1.94 Å and 3 In at 2.21 to 2.23 Å", "Bader_charge_e": -1.3, "shift_from_the_mean_eV": -0.1}]}, {"line": "Ga 2p", "atom": "Ga4", "which": "the Ga whose bonds the defect changes most, or one of several such, which is on or near a site of its own, 2.3 Å from the nearest part of the defect", "neighbours_in_r²SCAN": "4 O at 1.87 to 2.31 Å and 1 P at 2.28 Å", "Bader_charge_in_r²SCAN_e": 1.67, "against": "the line of Ga in the perfect crystal", "shift_eV": {"r²SCAN": -0.08, "HSE06": -0.08, "PBEsol": -0.06}, "agreement_between_methods": "The three methods agree that it's within 0.1 eV of zero. They span 0.02 eV.", "parts_in_r²SCAN_eV": {"initial_state": 0.28, "screening": -0.36}, "alignment_and_images_included_in_r²SCAN_eV": 0.31, "reference_sites_in_r²SCAN": [{"neighbours": "5 O at 1.88 to 2.15 Å", "Bader_charge_e": 1.93}]}], "structure_in_r²SCAN": {"shape": "One P lies 0.79 Å from a 4-fold site of O, with 1 O at 1.71 Å, 1 Zn at 2.15 Å and 2 Ga at 2.28 Å. Of the host's other atoms, these have drawn apart: Zn–O from 1.98 to 2.62 Å. The site of O that holds P is of kind 2 of 4, which has 2 Ga at 1.90 Å and 2 Zn at 1.99 to 2.34 Å in the perfect crystal.", "largest_force_eV_per_Å": 0.03, "triplet_above_the_closed_shell_at_this_structure_and_k_point_eV": 2.22, "nearest_and_most_shifted_atoms": {"columns": "atom, x, y and z (Å from the defect's middle), Bader charge (e), and initial-state shift (eV; Ga 2p, In 3d, O 1s, P 2p and Zn 2p) from its own site in the perfect crystal, or for one of the defect's own atoms from its reference", "rows": ["P1 0.000 0.000 0.000 +0.09 +2.56", "O2 0.726 0.410 -1.489 -1.40 +1.27", "Zn3 1.682 1.014 0.869 +1.09 +1.24", "Ga4 -2.117 0.811 0.193 +1.67 +0.28", "Ga5 -0.384 -2.233 0.221 +1.68 +0.28", "O6 -0.487 -2.249 -1.732 -1.30 +0.01", "O7 -2.192 0.728 -1.756 -1.30 +0.04", "Zn8 -0.308 -0.170 3.039 +1.30 +0.70", "In9 -0.556 -0.301 -3.038 +1.94 +0.41", "O10 1.386 2.821 0.499 -1.28 +0.04", "O11 3.131 -0.195 0.733 -1.29 +0.27", "O12 -0.430 -2.039 2.493 -1.29 +0.29", "O13 -1.977 0.680 2.499 -1.29 +0.29", "O14 1.456 0.853 2.851 -1.31 +0.77", "O15 1.210 -3.165 0.582 -1.30 +0.18", "O16 -2.157 2.654 0.566 -1.30 +0.22", "In17 2.870 -0.280 -2.609 +1.93 +0.68", "In18 1.194 2.682 -2.592 +1.93 +0.72", "Ga19 1.329 2.744 3.101 +1.89 +0.52", "O20 2.770 1.626 -3.543 -1.26 +0.76"]}, "references": {"P_O(-1)": "One P lies on a 4-fold site of O, with 1 Zn at 2.17 Å and 3 In at 2.39 to 2.40 Å. The site of O that holds P is of kind 3 of 4, which has 1 Zn at 1.98 Å and 3 In at 2.15 to 2.17 Å in the perfect crystal."}, "primitive_cell_Å": ["6.6346 0.0248 0.0275", "-1.6479 2.8543 0.0000", "1.6985 0.9806 8.6074"], "supercell_matrix": [[-2, -3, 1], [0, 3, -1], [-1, -3, -1]], "nearest_image_Å": 13.2}, "run_times": ["r²SCAN relaxation in VASP, with core levels and a triplet's single point, 2 runs (168 atoms): 1,877 to 2,452 s each on 16 vCPUs (AMD EPYC, Intel Xeon).", "r²SCAN relaxation of the perfect cell in VASP, with core levels (168 atoms): 1,183 s on 16 vCPUs (AMD EPYC).", "r²SCAN single point in VASP, and its Bader charges in critic2, 3 runs (168 atoms): 760 to 2,035 s each on 16 vCPUs (AMD EPYC, Intel Xeon).", "r²SCAN single points without a core hole and with each, in VASP, from a semilocal warm-up, 4 runs (168 atoms): 829 to 2,516 s each on 16 vCPUs (AMD EPYC, Intel Xeon).", "HSE06 single point without a core hole, in VASP, from a semilocal warm-up, 3 runs (168 atoms): 2,585 to 3,777 s each on 16 vCPUs (AMD EPYC).", "HSE06 single point with a core hole, in VASP, from a semilocal warm-up, 9 runs (168 atoms): 2,045 to 3,738 s each on 16 vCPUs (AMD EPYC, Intel Xeon).", "PBEsol single points without a core hole and with each, in VASP, from a semilocal warm-up, 4 runs (168 atoms): 487 to 3,202 s each on 16 vCPUs (AMD EPYC).", "PBEsol single point without a core hole, in VASP, from a semilocal warm-up (168 atoms): 293 s on 16 vCPUs (AMD EPYC)."]}